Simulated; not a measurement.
{"formula": "Cu2AuSi", "space_group": "Pmm2", "property": "electric field gradients and quadrupole couplings", "method": {"name": "r²SCAN", "program": "dft", "known_error": "These runs use's own PAW data, which differ from the ground state's."}, "notes": ["The gradients are for atoms at rest. Vzz is the tensor's principal value of largest size. A coupling is the size of eQVzz/h, for the isotope's tabulated quadrupole moment Q (Stone, IAEA, INDC(NDS)-0833, 2021). A site's number counts its element's sites in the structure's order.", "Spin–orbit coupling is left out, which can move the gradients at and beside Au. In our tests it moved some heavy elements' by next to nothing, and Bi's in Bi₂Se₃ by over half."], "caution": "Some of these results are doubtful; see the notes after them.", "structure": {"cell": {"a": 2.864, "b": 4.109, "c": 4.621}, "sites": [["Cu", "1a", 0, 0, 0], ["Cu", "1b", 0, 0.5, 0.3001], ["Au", "1c", 0.5, 0, 0.5122], ["Si", "1d", 0.5, 0.5, 0.8626]], "relaxed_in": "r²SCAN", "starting_structure": "a calculated one from the Alexandria database"}, "values": {"sites": {"Cu1": {"Vzz_1e21_V_per_m2": -3.55, "asymmetry": 0.24, "isotope": "63Cu", "quadrupole_coupling_size_MHz": 18.9, "highest_NQR_line_MHz": 9.55}, "Cu2": {"Vzz_1e21_V_per_m2": -4.65, "asymmetry": 0.04, "isotope": "63Cu", "quadrupole_coupling_size_MHz": 24.7, "highest_NQR_line_MHz": 12.4}, "Au": {"Vzz_1e21_V_per_m2": -5.83, "asymmetry": 0.53, "Vzz_axis": "along a (towards a neighbouring Au)", "isotope": "197Au", "quadrupole_coupling_size_MHz": 77.2, "highest_NQR_line_MHz": 40.3}, "Si": {"Vzz_1e21_V_per_m2": 1.66, "asymmetry": 0.87}}}, "ground_state": {"method": "r²SCAN", "program": "dft", "energy_above_hull_meV_per_atom": 98, "magnetic_order": "none"}, "notes_on_the_results": {"notes": ["By Löwdin's projections in the DFT code, Au's d orbitals hold 9.67 electrons, and dxy + dx²−y² − (dxz + dyz)/2 − dz² is −0.05, with z along the axis of Vzz. These counts move charge from anions to cations, so they compare only between sites with like neighbours, and to about 0.03 electron. A positive imbalance makes Vzz more positive, but uneven p orbitals, which aren't counted, often outweigh it.", "The gradient at Au is less sure than the known error says. Those of linear gold(I) were 11 to 38% too small, and those of square-planar gold(III) up to 1.9 mm/s off, most of all where the measured one is near zero.", "At Cu1, Cu2 and Si, a coarser mesh of k-points may change the gradient by up to a quarter, or by 0.04 × 10²¹ V/m² where it is small.", "Where the asymmetry is near 1, Vzz's sign and axis say little."]}, "run_times": {"this_property": ["r²SCAN single point with electric field gradients (4 atoms, 18,088 k-points): 2.6 min on 4 vCPUs (Intel Xeon).", "r²SCAN single point with electric field gradients on a coarser k-mesh as a check (4 atoms, 7,098 k-points): 57 s on 4 vCPUs (Intel Xeon).", "r²SCAN single point (4 atoms, 3,740 k-points): 83 s on 4 vCPUs (Intel Xeon).", "Together these used 20 vCPU-minutes."]}}